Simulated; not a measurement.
{"title": "A matched pair for the selective deposition of HfO₂: HfCl₄, with SiMe₃(NMe₂) as the inhibitor, on Cu(111) and on bare Al₂O₃", "precursor": "HfCl₄ [hafnium tetrachloride]", "inhibitor": "SiMe₃(NMe₂) [(dimethylamino)trimethylsilane]", "series": ["Selective deposition: HfCl₄ [hafnium tetrachloride], after SiMe₃(NMe₂) [(dimethylamino)trimethylsilane], on two surfaces. The first is bare Cu(111), and the second is each member in turn"], "method": "Plane-wave PAW DFT, on periodic slabs. Learned potentials quenched any glass and proposed the poses and paths, and r²SCAN+rVV10 refined the lowest, so it gives the structures, bond lengths and charges. The other functionals' energies are single points on those structures, with hybrids only where the slab has a gap. A lower pose or path may exist, and only a few sorts of first reaction were searched. On a layer those were up to three sorts at what is left of the surface, and one attack on the inhibitor.", "known_errors": "Such calculations failed our test of whether they predict a measured selectivity. A kinetic rule, which we fixed beforehand, turned their energies into a call of growth on one surface, on the other, or with no selectivity. It was right for 22 of 50 published cases (44%), where always saying “no selectivity” is right for 25. Of the 25 selective cases it got 6 and had 3 backwards, and it called 9 of the other 25 selective. Where all the functionals agreed it was right for 19 of 38. On 24 further cases it got 11, as does that same guess. This tests the slabs, the energies and that rule together, and says nothing of any one energy's accuracy. The simpler comparisons of rates that are given here weren't tested themselves, and neither they nor the methods' agreement should be read as a forecast of whether or where a film grows. Each surface is one small, ideal patch, which is taken to stay as it is. A rate is that of the most reactive site that was found, however scarce, so a face with few such sites can seem as reactive as one with many. Steps, grain boundaries, dirt, later reactions, the precursor's decomposition in the gas and the growth of nuclei are left out, so a ratio of first steps' rates isn't a film's selectivity. This method's transition states missed our check against measurements: r²SCAN+rVV10 put 18 of 19, mostly of small molecules on silicon and metals, lower against the gas than experiments do, and was off by 0.38 eV on average (76% of their mean size, or 3.7 decades in a rate at 250 °C), and rev-vdW-DF2 by 0.30 eV (59%). A second check judged r²SCAN+rVV10's mean errors by pass marks that we fixed beforehand. Its measurements are mostly of small molecules, and its desorptions mostly of weakly bound ones, near 200 K. The 55 free-energy barriers to desorption from metals were 22% off, mostly too high, which passes, but is no better than guessing one value for all (rev-vdW-DF2 was 30% off, mostly too low, and misses). Without Au and Ag r²SCAN+rVV10's error is 32%, which would miss. The 31 on bare oxides and graphite were 18% off, which passes (rev-vdW-DF2 was 29% off, and misses). The 20 prefactors of desorption were 1.5 decades off, mostly too high, which only just passes, but is no better than guessing one value for all. The 16 free-energy barriers to a first reaction on metals were 26% off, mostly too low, which misses (rev-vdW-DF2 was 26% off, mostly too low, and misses). The 14 free-energy barriers to a layer's decomposition on metals were 51% off, mostly too high, which misses, and is no better than guessing one value for all (rev-vdW-DF2 was 50% off, and misses). The worst was four times too high, in a perfect layer that left its fragments no free site, and 3 more layers gave no value. The 10 chances that a precursor reacts at a collision were 4.2 decades off, too high in 8, which misses, and is no better than guessing one value for all (rev-vdW-DF2 was 4.0 decades off, too high in 8, and misses). About half of those references are our estimates from the dose that saturates a face, whereas the calculation is for its best site. The 12 chances that H₂ or CH₄ reacts at a collision with a metal were 1.6 decades off, too high in 12, which passes (rev-vdW-DF2 was 1.0 decades off, too high in 10, and passes). The 43 full layers' densities were 27% off, which misses. On metals the outcome was right for 42 of 43 molecules that react on heating, and 18 of 27 that leave whole, which misses. Another 5 of its slowest cases hadn't ended. No rate was checked for a precursor of Mo, Ru or Hf, on a native oxide, or for any precursor on a layer. ", "definitions": "Energies are electronic ones, in eV, with no zero-point term. A binding energy, a top and a reaction energy count from the surface and the molecule apart, and are negative where they lie lower. A reaction's top is its highest saddle, or what stands in for one, and its products may lie higher still. Its barrier is that top above the whole molecule's bound state, as it's given. No barrier was searched between that state and the gas or a path's start, so the desorption barrier is taken as the binding's size. A reaction's values are those of the site where its path was followed, and its product may lie lower at another. A table of the fastest reaction's rates takes each method's own fastest at each temperature. But on a layer each reaction's way in from the gas was followed too, and gives the top where it's the harder step. A star marks what is bound to the surface, and ·H a molecule or ligand that has taken up a hydrogen.", "rates": {"about": "Rates are by transition-state theory, from each named method's energies on r²SCAN+rVV10's structures, with a value for each temperature. The spread is the range of the methods' logarithms. rev-vdW-DF2 and optB88-vdW are close kin, so their agreement shows little. Gases are ideal, with their translation, rigid rotation, symmetry number and spin. Calculated vibrations are r²SCAN+rVV10's harmonic ones, of the whole molecule and of the surface's light atoms that it engages. A small imaginary one counts as real, and any under 50 cm⁻¹ is raised to that. Vibrations from the clean face are r²SCAN+rVV10's harmonic ones for the same sort of state without the inhibitor, so they leave out any entropy that crowding takes. Estimated vibrations come from a rule of ours, which turns a gas's rigid motions into soft vibrations and is fitted to calculated ones, so their prefactors are only typical ones. On 919 calculated states, most of them outside that fit, it misses the free energy's thermal part by 12% on average (about 13-fold in a rate at 280 °C), and by far more with bulky ligands, so it's shifted to match a like calculated state where there is one. Every site is taken to cover 0.2 nm², to match the calculated one, to ignore its neighbours and to trap each molecule that strikes it while it's empty. Desorption follows from that by detailed balance. “At once” marks a constant over kT/h, about 10¹³ s⁻¹, where this theory fails and no spread is given. A reaction's rate is how fast an unreacted site is converted for good, if that were its only reaction. A product can fall back until its by-product leaves, or until a further step uses it up, which is assumed to take a second. Only the time that a site spends unreacted is counted, so a rate can exceed that step's. An H atom that splits off an arriving molecule on a metal is assumed not to return. The rate includes the wait for a molecule, so it can't exceed the collisions, and methods that all reach that limit may still differ on the barrier. Tunnelling, other conformers and a weakly bound molecule's free gliding are left out, so the spread isn't the whole error. These are single steps on an ideal face, and not rates of growth.", "celsius": [150, 250, 350], "pressures_Pa": {"precursor": 10, "inhibitor": 100}}, "surfaces": {"Cu(111)": {"is": "bare Cu(111)", "work_function_eV": {"r²SCAN+rVV10": 4.93}}, "bare Al₂O₃": {"is": "bare amorphous Al₂O₃", "note": "This is one patch of 1.1 nm² of one glass, whose sites differ from each other and from other patches'.", "slab's_band_edges_from_the_vacuum_eV": {"r²SCAN+rVV10": {"highest_filled": -7.2, "lowest_empty": -2.87}, "HSE06-D3(BJ)": {"highest_filled": -8.03, "lowest_empty": -2.64}}}}, "precursor_on_the_clean_surfaces": {"Cu(111)": {"cell": "0.88 nm², 64 atoms before the gas, 4×4 k-points and 510 eV", "whole_molecule": {"held_by": "4 bonds between its Hf and the face's Cu and 3 bonds between its Cl and the face's Cu", "shortest_distances_Å": {"its Hf to the face's Cu": 2.51, "its Cl to the face's Cu": 2.43}, "its_most_stretched_bond": "Hf–Cl, by 8%", "bader_charge_of_the_bound_molecule_e": -0.3, "binding_energy_eV": {"r²SCAN+rVV10": -1.24, "rev-vdW-DF2": -0.72, "optB88-vdW": -0.78, "spread": "0.52 eV (42%)"}, "vibrations": "calculated", "desorption": {"log10_prefactor_per_second_at_250_C": 16.5, "log10_rate_constant_per_second": {"r²SCAN+rVV10": [3.0, 5.6, 7.4], "rev-vdW-DF2": [9.2, 10.6, 11.6], "optB88-vdW": [8.5, 10.1, 11.1], "spread": [6.2, 5.0, 4.2]}}}, "fastest_reaction_by_r²SCAN+rVV10_at_250_C": {"equation": "HfCl₄ → HfCl₃* + Cl*", "doubts": ["Some of these results are doubtful; see the notes after them."], "sort": "scission of its Hf–Cl bond", "lengths_at_its_top_Å": {"Hf–Cl, parting": 2.95}, "bader_charge_of_the_gas's_atoms_at_its_end_e": -0.21, "barrier_eV": {"r²SCAN+rVV10": 0.13, "rev-vdW-DF2": 0.08, "optB88-vdW": 0.08, "spread": "0.05 eV (38%)"}, "top_eV": {"r²SCAN+rVV10": -1.11, "rev-vdW-DF2": -0.64, "optB88-vdW": -0.7, "spread": "0.47 eV (42%)"}, "reaction_energy_eV": {"r²SCAN+rVV10": -1.19, "rev-vdW-DF2": -0.71, "optB88-vdW": -0.77, "spread": "0.48 eV (40%)"}, "vibrations": "calculated", "log10_prefactor_per_second_at_250_C": 12.8, "notes_on_the_results": {"doubts": ["By r²SCAN+rVV10 at 250 °C its product mostly falls back, so its rate rests on the assumed further step, and would be higher if that is quicker, as when its parts move apart on the metal or one of them desorbs."]}}, "log10_rate_of_the_fastest_reaction_per_site_per_second": {"r²SCAN+rVV10": [0.0, -1.4, -3.1], "rev-vdW-DF2": [-4.6, -6.1, -7.0], "optB88-vdW": [-3.9, -5.5, -6.5], "spread": [4.6, 4.7, 3.9]}}, "bare Al₂O₃": {"cell": "1.11 nm², 99 atoms before the gas, 1×1 k-points and 540 eV", "whole_molecule": {"held_by": "2 bonds between its Hf and the face's O and 2 bonds between its Cl and the face's Al", "shortest_distances_Å": {"its Hf to the face's O": 2.13, "its Cl to the face's Al": 2.25}, "its_most_stretched_bond": "Hf–Cl, by 12%", "bader_charge_of_the_bound_molecule_e": -0.22, "binding_energy_eV": {"r²SCAN+rVV10": -3.08, "rev-vdW-DF2": -2.72, "optB88-vdW": -2.88, "HSE06-D3(BJ)": -3.25, "ωB97M-V": -3.14, "spread": "0.53 eV (17%)"}, "vibrations": "calculated", "desorption": {"log10_prefactor_per_second_at_250_C": 17.7, "log10_rate_constant_per_second": {"r²SCAN+rVV10": [-17.7, -10.9, -6.4], "rev-vdW-DF2": [-13.5, -7.5, -3.5], "optB88-vdW": [-15.4, -9.0, -4.8], "HSE06-D3(BJ)": [-19.7, -12.5, -7.7], "ωB97M-V": [-18.4, -11.5, -6.8], "spread": [6.2, 5.0, 4.2]}}}, "fastest_reaction_by_r²SCAN+rVV10_at_250_C": {"equation": "HfCl₄ → HfCl₃* + Cl* (one of its paths)", "doubts": ["Its top is the highest structure on the lowest way through all that DFT's search calculated, and may be no true saddle.", "Some of these results are doubtful; see the notes after them."], "sort": "a reaction in which its Hf–Cl bond parts", "lengths_at_its_top_Å": {"Hf–Cl, parting": 2.82}, "bader_charge_of_the_gas's_atoms_at_its_end_e": -0.28, "barrier_eV": {"r²SCAN+rVV10": 0.13, "rev-vdW-DF2": 0.13, "optB88-vdW": 0.13, "HSE06-D3(BJ)": 0.11, "ωB97M-V": 0.15, "spread": "0.04 eV (31%)"}, "top_eV": {"r²SCAN+rVV10": -2.95, "rev-vdW-DF2": -2.59, "optB88-vdW": -2.75, "HSE06-D3(BJ)": -3.14, "ωB97M-V": -2.99, "spread": "0.55 eV (19%)"}, "reaction_energy_eV": {"r²SCAN+rVV10": -3.25, "rev-vdW-DF2": -2.87, "optB88-vdW": -3.05, "HSE06-D3(BJ)": -3.43, "ωB97M-V": -3.32, "spread": "0.56 eV (17%)"}, "vibrations": "calculated", "log10_prefactor_per_second_at_250_C": 12.2, "notes_on_the_results": {"doubts": ["An approximate top stands in for its transition state, so its rate is rough. By r²SCAN+rVV10 at 250 °C its product mostly falls back, so its rate rests on the assumed further step, and would be higher if that is quicker."]}}, "log10_rate_of_the_fastest_reaction_per_site_per_second": {"r²SCAN+rVV10": [2.1, 1.7, 1.5], "rev-vdW-DF2": [1.9, 1.5, 1.3], "optB88-vdW": [2.1, 1.7, 1.5], "HSE06-D3(BJ)": [2.3, 1.9, 1.6], "ωB97M-V": [2.2, 1.8, 1.6], "spread": [0.4, 0.4, 0.3]}, "other_reactions": [{"equation": "HfCl₄ → HfCl₃* + Cl* (one of its paths)", "doubts": ["Its top is the highest structure on the lowest way through all that DFT's search calculated, and may be no true saddle."], "r²SCAN+rVV10": {"reaction_energy_eV": -3.25}, "notes_on_the_results": {"doubts": ["At 250 °C its product mostly falls back."]}}]}}, "inhibitor_on_the_clean_surfaces": {"Cu(111)": {"cell": "0.88 nm², 64 atoms before the gas, 4×4 k-points and 510 eV", "whole_molecule": {"held_by": "no bond or hydrogen bond, going by distances", "shortest_distances_Å": {"its N to the face's Cu": 2.36}, "its_most_stretched_bond": "Si–N, by 4%", "bader_charge_of_the_bound_molecule_e": 0.0, "binding_energy_eV": {"r²SCAN+rVV10": -0.93, "rev-vdW-DF2": -0.66, "optB88-vdW": -0.81, "spread": "0.27 eV (29%)"}, "vibrations": "calculated", "desorption": {"log10_prefactor_per_second_at_250_C": 18.0, "log10_rate_constant_per_second": {"r²SCAN+rVV10": [7.8, 9.7, 11.0], "rev-vdW-DF2": [11.0, 12.4, "at once"], "optB88-vdW": [9.2, 10.9, 12.0], "spread": [3.2, 2.7, null]}}}, "fastest_reaction_by_r²SCAN+rVV10_at_250_C": {"equation": "SiMe₃(NMe₂) → C₅H₁₄NSi* + H*, by C–H scission", "doubts": ["Some of these results are doubtful; see the notes after them."], "sort": "scission of one of its C–H bonds", "lengths_at_its_top_Å": {"C–H, parting": 2.1}, "bader_charge_of_the_gas's_atoms_at_its_end_e": -0.26, "barrier_eV": {"r²SCAN+rVV10": 0.96, "rev-vdW-DF2": 0.87, "optB88-vdW": 0.94, "spread": "0.09 eV (9%)"}, "top_eV": {"r²SCAN+rVV10": 0.03, "rev-vdW-DF2": 0.21, "optB88-vdW": 0.13, "spread": "0.18 eV"}, "reaction_energy_eV": {"r²SCAN+rVV10": -0.37, "rev-vdW-DF2": -0.09, "optB88-vdW": -0.17, "spread": "0.28 eV (76%)"}, "vibrations": "calculated", "log10_prefactor_per_second_at_250_C": 13.2, "notes_on_the_results": {"doubts": ["By r²SCAN+rVV10 at 250 °C its H could return within a second, so its rate holds only if that H is carried off."]}}, "log10_rate_of_the_fastest_reaction_per_site_per_second": {"r²SCAN+rVV10": [0.8, 0.7, 0.7], "rev-vdW-DF2": [-1.3, -1.0, -0.8], "optB88-vdW": [-0.3, -0.2, -0.1], "spread": [2.1, 1.7, 1.5]}, "other_reactions": [{"equation": "SiMe₃(NMe₂) → SiMe₃* + NMe₂*", "r²SCAN+rVV10": {"reaction_energy_eV": -0.45}}]}, "bare Al₂O₃": {"cell": "1.11 nm², 99 atoms before the gas, 1×1 k-points and 540 eV", "whole_molecule": {"held_by": "1 bond between its N and the face's Al", "shortest_distances_Å": {"its N to the face's Al": 2.01}, "its_most_stretched_bond": "Si–N, by 6%", "bader_charge_of_the_bound_molecule_e": 0.01, "binding_energy_eV": {"r²SCAN+rVV10": -1.95, "rev-vdW-DF2": -1.76, "optB88-vdW": -1.96, "HSE06-D3(BJ)": -1.98, "ωB97M-V": -1.99, "spread": "0.23 eV (12%)"}, "vibrations": "calculated", "desorption": {"log10_prefactor_per_second_at_250_C": 19.1, "log10_rate_constant_per_second": {"r²SCAN+rVV10": [-2.4, 1.8, 4.5], "rev-vdW-DF2": [-0.2, 3.5, 6.0], "optB88-vdW": [-2.6, 1.6, 4.4], "HSE06-D3(BJ)": [-2.8, 1.4, 4.3], "ωB97M-V": [-2.8, 1.4, 4.2], "spread": [2.6, 2.1, 1.8]}}}, "fastest_reaction_by_r²SCAN+rVV10_at_250_C": {"equation": "SiMe₃(NMe₂) → SiMe₃* + NMe₂*", "doubts": ["Some of these results are doubtful; see the notes after them."], "sort": "scission of its Si–NMe₂ bond", "lengths_at_its_top_Å": {"Si–N, parting": 2.09, "Si–O, forming": 1.88, "N–Al, forming": 1.88}, "bader_charge_of_the_gas's_atoms_at_its_end_e": 0.03, "barrier_eV": {"r²SCAN+rVV10": 0.42, "rev-vdW-DF2": 0.43, "optB88-vdW": 0.44, "HSE06-D3(BJ)": 0.35, "ωB97M-V": 0.44, "spread": "0.09 eV (21%)"}, "top_eV": {"r²SCAN+rVV10": -1.53, "rev-vdW-DF2": -1.33, "optB88-vdW": -1.52, "HSE06-D3(BJ)": -1.63, "ωB97M-V": -1.55, "spread": "0.30 eV (20%)"}, "reaction_energy_eV": {"r²SCAN+rVV10": -2.17, "rev-vdW-DF2": -1.97, "optB88-vdW": -2.21, "HSE06-D3(BJ)": -2.3, "ωB97M-V": -2.23, "spread": "0.33 eV (15%)"}, "vibrations": "calculated", "log10_prefactor_per_second_at_250_C": 12.1, "notes_on_the_results": {"doubts": ["By r²SCAN+rVV10 at 250 °C its product mostly falls back, so its rate rests on the assumed further step, and would be higher if that is quicker."]}}, "log10_rate_of_the_fastest_reaction_per_site_per_second": {"r²SCAN+rVV10": [4.2, 3.6, 3.7], "rev-vdW-DF2": [4.0, 3.4, 2.5], "optB88-vdW": [4.4, 3.8, 3.3], "HSE06-D3(BJ)": [5.1, 4.5, 4.1], "ωB97M-V": [4.4, 3.8, 3.8], "spread": [1.1, 1.1, 1.6]}, "other_reactions": [{"equation": "SiMe₃(NMe₂) → SiC₄H₁₂N* + CH₃*", "r²SCAN+rVV10": {"reaction_energy_eV": -2.55}}]}}, "inhibitor_layers": {"Cu(111)": {"form": "a layer of SiC₅H₁₄N from SiMe₃(NMe₂), held by C–Cu bonds (SiMe₃(NMe₂) → SiC₅H₁₄N* + ½ H₂)", "height_Å": 6.2, "bonds_to_the_face": {"C–Cu": {"for_each_molecule": 1.5, "mean_Å": 2.17}, "N–Cu": {"for_each_molecule": 0.2, "mean_Å": 2.19}}, "share_of_the_face_hidden_from_above": 0.98, "widest_opening_from_above_Å": 0.5, "widest_opening_with_one_missing_Å": 5.2, "energy_of_adding_the_first_eV": {"r²SCAN+rVV10": -0.1, "rev-vdW-DF2": 0.21, "optB88-vdW": 0.15, "spread": "0.31 eV (310%)"}, "notes_on_the_results": {"doubts": ["By r²SCAN+rVV10 this form wouldn't be taken up in 100 s at 100 Pa and then stay for a second, between 100 and 300 °C, so the layer may not form.", "At 200 °C, with the inhibitor at 100 Pa and what it gives off at 0.1 Pa, this layer's free energy is about 2.2 eV a cell above that of the clean face, by r²SCAN+rVV10 and a lone molecule's thermal terms. So it would fill only with more of the inhibitor, or less of that gas."]}}, "bare Al₂O₃": {"form": "a layer of SiC₄H₁₂N and CH₃ from SiMe₃(NMe₂), held by Si–O and N–Al bonds (SiMe₃(NMe₂) → SiC₄H₁₂N* + CH₃*)", "doubts": ["Some of these results are doubtful; see the notes after them."], "molecules_in_the_cell": 1, "molecules_per_nm2": 0.9, "height_Å": 4.0, "bonds_to_the_face_of_its_largest_fragment": {"Si–O": {"for_each_molecule": 1.0, "mean_Å": 1.66}, "Si–Al": {"for_each_molecule": 1.0, "mean_Å": 2.61}, "N–Al": {"for_each_molecule": 1.0, "mean_Å": 2.02}}, "share_of_the_face_hidden_from_above": 0.5, "widest_opening_from_above_Å": 5.5, "energy_of_adding_the_first_eV": {"r²SCAN+rVV10": -2.62, "rev-vdW-DF2": -2.39, "optB88-vdW": -2.61, "HSE06-D3(BJ)": -2.73, "ωB97M-V": -2.67, "spread": "0.34 eV (13%)"}, "notes_on_the_results": {"doubts": ["The layer that we call full hides 50% of the face, not counting the face's own groups, and has an opening 5.5 Å wide. One more molecule can be added, and only our criterion on its energy stops the layer there."]}}}, "precursor_on_a_full_layer": {"Cu(111)": "It wasn't calculated, since this layer isn't shown to stay at any of these temperatures, by any of the methods.", "bare Al₂O₃": {"cell": "1.11 nm², with 121 atoms in the slab and its layer, 1×1 k-points and a cutoff of 540 eV", "doubts": ["Some of these results are doubtful; see the notes after them."], "not_searched": ["The products of a reaction in which its Hf–Cl bond parts didn't keep their bonds as DFT relaxed them."], "whole_molecule": {"held_by": "bonding of its Hf to the face's O and bonding of its Cl to the face's Al", "shortest_distances_Å": {"its Cl to the face's Al": 2.26, "its Hf to the face's O": 2.06}, "height_of_its_Hf_above_the_undisturbed_layer's_highest_heavy_atom_Å": -2.3, "bader_charge_of_the_bound_molecule_e": -0.32, "binding_energy_eV": {"r²SCAN+rVV10": -2.43, "rev-vdW-DF2": -2.1, "optB88-vdW": -2.36, "HSE06-D3(BJ)": -2.68, "ωB97M-V": -2.76, "spread": "0.66 eV (27%)"}, "vibrations": "estimated", "desorption": {"log10_prefactor_per_second_at_250_C": 18.6, "log10_rate_constant_per_second": {"r²SCAN+rVV10": [-9.7, -4.3, -0.6], "rev-vdW-DF2": [-5.7, -1.0, 2.1], "optB88-vdW": [-8.8, -3.6, 0.0], "HSE06-D3(BJ)": [-12.6, -6.6, -2.6], "ωB97M-V": [-13.6, -7.5, -3.3], "spread": [7.9, 6.5, 5.4]}}}, "fastest_reaction_by_r²SCAN+rVV10_at_250_C": {"equation": "HfCl₄ → HfCl₃* + Cl*", "doubts": ["Some of these results are doubtful; see the notes after them."], "sort": "scission of its Hf–Cl bond", "lengths_at_its_top_Å": {"Hf–Cl, parting": 2.48, "Hf–O, forming": 2.48, "Cl–Al, forming": 2.72}, "barrier_eV": {"r²SCAN+rVV10": 0.85, "rev-vdW-DF2": 0.69, "optB88-vdW": 0.67, "HSE06-D3(BJ)": 0.85, "ωB97M-V": 0.82, "spread": "0.18 eV (21%)"}, "top_eV": {"r²SCAN+rVV10": -1.58, "rev-vdW-DF2": -1.41, "optB88-vdW": -1.69, "HSE06-D3(BJ)": -1.83, "ωB97M-V": -1.95, "spread": "0.54 eV (34%)"}, "vibrations": "from the clean face and estimated", "log10_prefactor_per_second_at_250_C": 13.1, "notes_on_the_results": {"doubts": ["By r²SCAN+rVV10 at 250 °C its product mostly falls back, so its rate rests on the assumed further step, and would be higher if that is quicker.", "Its saddle is so flat that the precursor's and the reacting atoms' vibrations show no unstable mode, so it may be only a shoulder.", "Other bonds changed too, or an inhibitor was pushed up, and the energies include that."]}}, "log10_rate_of_the_fastest_reaction_per_site_per_second": {"r²SCAN+rVV10": [-8.2, -6.4, -5.2], "rev-vdW-DF2": [-6.4, -5.0, -4.0], "optB88-vdW": [-6.1, -4.8, -3.8], "HSE06-D3(BJ)": [-8.0, -6.3, -5.1], "ωB97M-V": [-8.0, -6.3, -5.1], "spread": [2.1, 1.6, 1.4]}, "notes_on_the_results": {"doubts": ["Other bonds changed too, or an inhibitor was pushed up, and the energies include that."]}}}, "precursor_on_a_layer_with_one_molecule_missing": {"Cu(111)": "It wasn't calculated, since this layer isn't shown to stay at any of these temperatures, by any of the methods.", "bare Al₂O₃": "The cell holds one molecule, so this is the clean surface."}, "comparison": {"about": "These are calculated steps on ideal slabs, and no forecast of whether or where a film grows, even where the methods agree. A rule that we built on such steps called 22 of 50 published cases of selective deposition rightly (44%), where always saying “no selectivity” gets 25. What follows comes from the same states as the rates above. The precursor's uptake is how often an empty site gains it for at least a second. Where the bound molecule stays that long, every collision is assumed to count, less any that a calculated saddle before that state turns back. Otherwise it's the collisions times the chance of its likeliest reaction that leaves its central atom there. It has a range where a product can fall back or carry that atom off, or where the whole molecule, if it ignored its neighbours, would fill most sites but leaves within a second, as the further step that uses that state up takes a second or no time. Where r²SCAN+rVV10 has a by-product leave within that second, its calculated exit is the further step, and gives no range. By our own criterion the inhibitor stays where a lone molecule takes the layer's form within 100 s at 100 Pa, and then can't return to the gas within a second. A form that loses an H to a metal, or an acidic one to a bare metallic nitride's N or a metal's adsorbed O (whose hop to the metal is assumed), stays instead unless it's over 0.2 eV uphill in free energy, with that H adsorbed or gone as H₂ at 0.1 Pa, and always where we lack the H's energy. The layer is then taken to be complete, unless heat removes one of its molecules, or takes one over the top of a scission on a metal (other than a β hydrogen's), within a second, which may only thin it, and the precursor then has no rate. Nor has it where a form that wouldn't last crosses such a top, or loses one of two fragments other than H, sooner than it returns to the gas. Otherwise, where no form stays the surface is taken to be clean, though a few molecules may still break there, and where only another form does, whose layer wasn't calculated, the precursor has no rate. A layer is full by our own cut-off on what a further molecule gains, and a missing molecule's site is as it was before the inhibitor came. Further bonds, cross-links and reactions of a molecule's leftover ligands are left out, and only a few sorts of loss were searched. A form that has given off a by-product is assumed not to return, though on a hydroxylated oxide it might, by taking a neighbouring OH's proton.", "the_inhibitor's_fate": {"Cu(111)": {"r²SCAN+rVV10": ["doesn't stay", "doesn't stay", "doesn't stay"], "rev-vdW-DF2": ["doesn't stay", "doesn't stay", "doesn't stay"], "optB88-vdW": ["doesn't stay", "doesn't stay", "doesn't stay"]}, "bare Al₂O₃": {"note": "These leave out its decomposition, which has no calculated rate.", "r²SCAN+rVV10": ["stays", "stays", "stays"], "rev-vdW-DF2": ["stays", "stays", "has no known fate (its layer's energies and a lone molecule's disagree)"], "optB88-vdW": ["stays", "stays", "stays"], "HSE06-D3(BJ)": ["stays", "stays", "stays"], "ωB97M-V": ["stays", "stays", "stays"]}}, "log10_of_the_precursor's_uptake_on_Cu(111)_over_that_on_bare Al₂O₃": {"without the inhibitor": {"r²SCAN+rVV10": ["-3.0 to 0.0", "-5.5 to 0.0", "-7.2 to 0.0"], "rev-vdW-DF2": ["-8.8 to 0.0", "-10.2 to 0.0", "-11.1 to -0.1"], "optB88-vdW": ["-8.1 to 0.0", "-9.6 to 0.0", "-10.6 to 0.0"], "spread": [5.8, 4.7, 3.9]}}, "at_250_C": {"the inhibitor": "By r²SCAN+rVV10, on Cu(111) the inhibitor doesn't stay, and on bare Al₂O₃ it stays. On bare Al₂O₃ the layer that we call full hides only 50% of the face, not counting any groups of the face's own. On bare Al₂O₃ no rate is given for the layer's loss by heat or H₂O.", "without the inhibitor": "By r²SCAN+rVV10, on Cu(111) the precursor is taken up by reacting (HfCl₄ → HfCl₃* + Cl*), at about 10^-1 s⁻¹, or at about 10^4 s⁻¹ if that product, which can fall back, is used up at once. On bare Al₂O₃ the precursor binds by 3.1 eV and stays, and is assumed to be taken up at every collision, which is an upper limit, as any barrier on its way in is left out. Its calculated uptake is left undecided between the two by all 3 methods."}}, "run_times": {"about": "Measured hours of all the calculations that this pair draws on, most of which other records share. A card is a GPU.", "programs": ["dft", "dft", "PET-MAD-S 1.6.0", "simple-dftd3 1.7"], "r²SCAN+rVV10": {"core_hours": 538.72}, "rev-vdW-DF2": {"core_hours": 51.93}, "optB88-vdW": {"core_hours": 48.57}, "HSE06-D3(BJ)": {"core_hours": 30.27, "card_hours": 0.01}, "ωB97M-V": {"core_hours": 80.78, "card_hours": 0.02}, "searches, and other runs": {"core_hours": 242.93, "card_hours": 0.15}}}